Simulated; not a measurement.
{"material": "amorphous Si₃₀Zr₂₇Hf₂₄Al₁₉ oxynitride with 31% N", "family": "amorphous high-κ oxides", "design": {"base": "Zr", "second": "Si", "second_percent": 30, "third": "Hf", "third_percent": 24, "fourth": "Al", "fourth_percent": 19, "nitrogen": 31}, "nominal_atomic_percent": {"Al": 7.17, "Hf": 9.06, "N": 19.3, "O": 42.96, "Si": 11.32, "Zr": 10.19}, "method": "One cell of this glass, which learned potentials quenched from the melt and DFT then relaxed. One cell's values scatter about the glass's. Springs kept the hot anions from pairing. So fast a quench leaves more disorder than a real glass has, and the composition may really crystallise or unmix. VASP then calculated the cells in r²SCAN+rVV10 at one k-point, without spin. A learned potential proposes how the ions follow a strain or a field, and directions in which it slides are pinned. That can leave one cell's modulus a fifth too high. The moduli are Voigt's averages, an upper bound. Neighbours are counted within 1.32 times the cation's usual distance to its three nearest anions, and their means are over the cations. The mean bond length averages each kind of bond's median. The formation energy is from the elements' crystals and molecules, with no correction. The electrons' responses are plain r²SCAN's. The spectrum is of independent electrons on a finer mesh, with the empty bands raised by HSE06's shift. Tauc's line is fitted where α is 30,000 to 200,000 per cm, and no gap is given where it ends well below the cells' lowest transitions. The index is at 633 nm, from ε∞ in a finite field, with that spectrum's dispersion.", "check_against_measurements": {"summary": "Against measurements on dense films and bulk glasses of oxides and oxynitrides, this method's mean error, and its root-mean-square error in a change, were: density 1% low and 5% (45 cases); Young's modulus 18% low and 21% (29 cases); index 1% high and 3% (34 cases); dielectric constant κ 3% low and 37% (76 cases); Tauc gap 13% low and 23% (31 cases, and 1 with no value). Over amorphous materials of all sorts, they were 1% high and 2% for 50 bond lengths, and 1% high and 13% for 53 coordination numbers. No formation energy or thermal conductivity was compared.", "properties": {"density": {"bar": "met", "least_change_taken_as_resolved": "12%"}, "Young's modulus": {"bar": "missed, with an error in a change of 21% (23% among films), against a bar of 11% and 64% for predicting no change", "least_change_taken_as_resolved": "26%"}, "refractive index": {"bar": "missed, with an error in a change of 4.1% among films, against a bar of 3.5% and 19% for predicting no change", "least_change_taken_as_resolved": "7%"}, "dielectric constant κ": {"bar": "missed, with an error in a change of 37% (45% among films), against a bar of 15% and 90% for predicting no change", "least_change_taken_as_resolved": "57%"}, "Tauc gap": {"bar": "missed, with an error in a change of 23%, against a bar of 9% and 39% for predicting no change", "least_change_taken_as_resolved": "26%"}, "mean bond length": {"bar": "missed, with an error in a change of 2.7% among films, against a bar of 2% and 22% for predicting no change", "least_change_taken_as_resolved": "4%"}, "mean coordination number": {"bar": "missed, with an error in a change of 13% (15% among films), against a bar of 10% and 69% for predicting no change", "least_change_taken_as_resolved": "17%"}}}, "atoms_in_the_cell": {"Al": 7, "Hf": 9, "N": 19, "O": 42, "Si": 11, "Zr": 10}, "density_g_per_cm3": 5.691, "youngs_modulus_gpa": 171.73, "mean_coordination": 5.351, "mean_bond_length_angstrom": 1.998, "formation_energy_ev_per_atom": -2.748, "static_dielectric_constant": 17.125, "refractive_index": 2.127, "tauc_gap_ev": 3.865, "bulk_modulus_gpa": 136.674, "shear_modulus_gpa": 66.532, "electronic_dielectric_constant": 4.351, "hse06_gap_between_levels_at_gamma_ev": 3.91, "failures": [], "structure_from_the_learned_potential": {"cubic_cell_side_angstrom": 10.524, "positions_angstrom": {"Al": [[0.873, 10.069, 6.783], [5.99, 5.027, 9.597], [6.769, 1.911, 8.436], [4.695, 1.601, 1.463], [9.249, 5.797, 1.839], [5.88, 1.361, 4.411], [1.847, 8.576, 9.178]], "Hf": [[3.541, 5.427, 1.459], [6.555, 7.459, 1.529], [3.693, 2.913, 9.618], [6.185, 9.124, 4.793], [9.097, 10.389, 4.193], [0.918, 5.368, 4.284], [3.859, 3.313, 3.993], [1.055, 4.705, 9.64], [8.363, 3.235, 3.441]], "N": [[4.361, 1.433, 3.289], [8.346, 8.772, 5.392], [3.16, 5.332, 9.838], [5.558, 3.372, 8.744], [5.28, 6.01, 8.115], [3.413, 1.156, 0.201], [5.773, 8.623, 6.83], [0.447, 0.724, 0.072], [8.55, 7.399, 1.058], [7.807, 3.59, 7.369], [2.315, 4.213, 3.003], [8.95, 1.72, 1.943], [7.761, 7.527, 8.21], [8.023, 2.328, 9.847], [7.75, 5.322, 2.862], [6.826, 3.116, 1.967], [7.097, 0.16, 3.879], [5.772, 5.655, 0.805], [6.305, 0.826, 0.838]], "O": [[5.97, 0.205, 8.753], [2.311, 2.042, 4.747], [3.832, 1.595, 7.905], [4.025, 3.646, 5.987], [0.156, 6.627, 5.746], [10.124, 9.918, 2.393], [1.31, 8.32, 7.389], [8.203, 10.06, 9.737], [4.266, 3.395, 1.031], [10.109, 6.667, 3.204], [1.038, 1.638, 2.527], [7.813, 5.118, 9.567], [2.043, 3.34, 8.498], [5.261, 0.456, 5.852], [2.176, 9.217, 0.425], [6.793, 6.106, 6.029], [0.45, 1.466, 7.163], [10.3, 4.05, 2.763], [6.751, 7.636, 3.559], [6.009, 8.755, 0.149], [4.079, 8.965, 4.322], [4.211, 7.276, 2.267], [10.017, 5.341, 0.294], [10.022, 3.431, 8.679], [0.334, 8.018, 9.982], [8.048, 1.046, 7.459], [1.403, 3.451, 0.629], [9.917, 9.809, 7.796], [2.627, 10.483, 6.261], [2.51, 6.056, 7.287], [9.062, 4.61, 5.004], [2.512, 6.642, 4.266], [9.221, 1.868, 4.818], [6.439, 3.023, 4.826], [0.943, 3.966, 5.864], [2.052, 8.908, 2.984], [4.985, 4.81, 3.132], [0.532, 10.178, 5.009], [1.758, 6.518, 1.459], [0.146, 6.07, 8.31], [3.479, 7.947, 8.816], [2.095, 10.299, 8.74]], "Si": [[1.155, 3.276, 2.206], [8.425, 3.749, 8.957], [6.624, 10.168, 10.226], [1.016, 6.751, 7.092], [10.354, 0.864, 1.641], [6.364, 7.111, 7.347], [3.617, 6.343, 8.51], [6.299, 4.677, 2.141], [7.55, 1.964, 0.977], [3.238, 7.837, 3.448], [2.108, 0.24, 10.365]], "Zr": [[9.664, 3.092, 6.365], [5.954, 4.193, 6.632], [2.541, 0.124, 4.193], [2.362, 2.356, 6.738], [9.693, 0.978, 8.952], [0.684, 8.136, 1.509], [4.326, 10.154, 7.454], [7.938, 9.439, 7.401], [8.367, 6.616, 4.622], [9.099, 6.984, 9.658]]}}, "structure_relaxed_by_dft": {"cubic_cell_side_angstrom": 10.489, "positions_angstrom": {"Al": [[0.871, 10.04, 6.759], [5.959, 5.014, 9.564], [6.734, 1.9, 8.415], [4.694, 1.596, 1.464], [9.198, 5.774, 1.827], [5.863, 1.351, 4.423], [1.836, 8.541, 9.148]], "Hf": [[3.528, 5.402, 1.463], [6.495, 7.442, 1.53], [3.669, 2.903, 9.585], [6.16, 9.11, 4.779], [9.082, 10.358, 4.175], [0.911, 5.333, 4.25], [3.864, 3.3, 3.995], [1.042, 4.706, 9.6], [8.333, 3.222, 3.446]], "N": [[4.346, 1.412, 3.288], [8.316, 8.743, 5.376], [3.156, 5.324, 9.801], [5.54, 3.372, 8.715], [5.26, 5.987, 8.075], [3.426, 1.133, 0.195], [5.741, 8.602, 6.809], [0.449, 0.716, 0.069], [8.502, 7.379, 1.055], [7.79, 3.588, 7.346], [2.322, 4.184, 2.99], [8.93, 1.716, 1.944], [7.728, 7.509, 8.18], [7.998, 2.318, 9.823], [7.723, 5.297, 2.862], [6.784, 3.086, 1.983], [7.087, 0.177, 3.868], [5.75, 5.625, 0.8], [6.286, 0.807, 0.841]], "O": [[5.95, 0.205, 8.725], [2.312, 2.048, 4.726], [3.827, 1.585, 7.892], [4.011, 3.643, 5.989], [0.143, 6.618, 5.694], [10.077, 9.862, 2.367], [1.294, 8.297, 7.356], [8.178, 10.015, 9.709], [4.254, 3.378, 1.031], [10.074, 6.655, 3.171], [1.054, 1.611, 2.516], [7.778, 5.111, 9.535], [2.032, 3.333, 8.467], [5.241, 0.44, 5.839], [2.168, 9.172, 0.42], [6.77, 6.096, 5.997], [0.455, 1.458, 7.14], [10.279, 4.024, 2.757], [6.734, 7.631, 3.538], [5.962, 8.705, 0.119], [4.071, 8.936, 4.301], [4.203, 7.267, 2.24], [9.967, 5.306, 0.295], [9.991, 3.417, 8.652], [0.345, 7.956, 9.95], [8.014, 1.05, 7.428], [1.423, 3.44, 0.611], [9.88, 9.779, 7.773], [2.617, 10.455, 6.233], [2.491, 6.038, 7.255], [9.055, 4.602, 4.986], [2.523, 6.604, 4.255], [9.203, 1.869, 4.803], [6.404, 3.018, 4.817], [0.964, 3.97, 5.844], [2.035, 8.873, 2.971], [4.967, 4.814, 3.135], [0.521, 10.146, 4.993], [1.75, 6.47, 1.475], [0.119, 6.036, 8.253], [3.477, 7.946, 8.75], [2.084, 10.264, 8.698]], "Si": [[1.168, 3.252, 2.19], [8.395, 3.738, 8.938], [6.594, 10.12, 10.19], [0.998, 6.731, 7.047], [10.321, 0.849, 1.632], [6.333, 7.097, 7.314], [3.605, 6.327, 8.472], [6.278, 4.659, 2.139], [7.525, 1.949, 0.988], [3.228, 7.808, 3.433], [2.11, 0.232, 10.333]], "Zr": [[9.64, 3.095, 6.344], [5.936, 4.197, 6.622], [2.553, 0.135, 4.164], [2.366, 2.348, 6.715], [9.667, 0.987, 8.926], [0.661, 8.088, 1.517], [4.277, 10.092, 7.471], [7.899, 9.42, 7.379], [8.361, 6.627, 4.615], [9.05, 6.965, 9.623]]}}, "run_times": ["melt and quench on the learned potential PET-MAD-S 1.6 (with VASP's single points, to correct its pressure), 6 runs (98 to 101 atoms): 2,999 to 8,252 s each on 4 vCPUs (AMD EPYC, Intel Xeon).", "r²SCAN+rVV10 relaxation in VASP, 6 runs (98 to 101 atoms): 181 to 472 s each on 16 vCPUs (AMD EPYC).", "r²SCAN response to a field in VASP, 4 runs (98 atoms): 847 to 1,622 s each on 16 vCPUs (AMD EPYC, Intel Xeon).", "r²SCAN+rVV10 force constants in VASP, 4 runs (98 atoms): 415 to 715 s each on 16 vCPUs (AMD EPYC, Intel Xeon).", "r²SCAN+rVV10 elastic constants in VASP, 6 runs (98 to 101 atoms): 591 to 1,223 s each on 16 vCPUs (AMD EPYC, Intel Xeon).", "HSE06 levels in VASP, 4 runs (98 atoms): 132 to 203 s each on 16 vCPUs (AMD EPYC, Intel Xeon).", "r²SCAN optical spectrum in VASP, 4 runs (98 atoms): 418 to 948 s each on 16 vCPUs (AMD EPYC, Intel Xeon)."]}